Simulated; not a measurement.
{"material": "amorphous SiO₂/largely crystalline HfO₂ with an oxide layer of 50% Mg and 50% W, at 3.6×10¹⁴ cations/cm²", "family": "thinner and thicker dipole layers between amorphous silica and largely crystalline hafnia", "design": {"dopant": "Mg", "codopant": "W", "share": 50, "cations": 4}, "added_cations_1e14_per_cm2": {"Mg": 1.81, "W": 1.81}, "method": "Learned potentials made this structure. NEP89 quenched the two films, and PET-MAD relaxed them, and then, with every mass set to 25 u, melted the middle of the stack at 5000 K, held it at 3200 K for 4.5 ps, cooled it to 1400 K in 9 ps and then to 100 K, and relaxed it. r²SCAN at 500 eV (PAW, Γ point, dipole correction) then relaxed it for up to 12 steps, towards 0.12 eV/Å. Atoms tagged 0 stayed where the potentials put them, and those tagged 2 moved as one body. The undoped stacks' and crystalline oxides' values were calculated beforehand in the DFT code, with the same PAW files. A threshold shift is the vacuum step of a blank, which is the same stack with a layer of HfO₂, less this stack's. The blank's layer has as many cations as this one. What HSE06 adds to the blank is taken from a blank with eight. No cell was tested for whether bonds still join the silica to the hafnia.", "check_against_measurements": "At this dose the method failed its check. With La, Al and Y, mean shifts from the blank were 0.165 V off, where predicting no shift gives 0.166, though the three came out in the measured order. From the stack with no layer, which wasn't the check's zero, they were 0.05 V off. The measured values were interpolated or scaled from other doses, and the other elements and quantities are unchecked at this one. Measured with Mg alone, in other stacks: −0.2 V (Ritzenthaler et al., ICICDT 2015) and −0.5 V (Sato et al., VLSI Symposium 2008), both at unknown doses. No measured shift was compared for W.", "limits": "There is no silicon channel, gate metal or fixed charge, and the layer was put at the interface by hand. The potentials have no explicit long-range electrostatics. PET-MAD's energies favour large dipoles more than r²SCAN's do, so it probably exaggerates differences between layers. The slab's free faces can set its gap. The melt's height is fixed by an assumed volume for each oxide, which the added thickness mostly repeats.", "note": "This is one small glass. Its step scatters from glass to glass by 0.6 to 1.2 V, depending on the layer, so only the mean of many is a prediction. A state's shares are as the DFT code divides it among the atoms, and another division would give other shares.", "zero_of_the_shifts": "The blank only adds HfO₂ to HfO₂, which should shift nothing, yet its vacuum step lies 0.21 ± 0.05 V from that of the stack with no layer, for an unknown cause. So the zero of these shifts is unsure by about that much, and those from the blank were mostly more negative than the measured ones.", "threshold_shift_of_all_cells_V": {"mean": -0.209, "standard_error": 0.069, "cells": 128, "mean_from_the_stack_with_no_layer": 0.004}, "r2SCAN": {"vacuum_step_hafnia_less_silica_eV": -1.876, "slab_gap_eV": 3.651, "highest_filled_state_shares": {"O": 0.95, "Si": 0.0, "Hf": 0.03, "Mg": 0.0, "W": 0.01}, "lowest_empty_state_shares": {"O": 0.4, "Si": 0.01, "Hf": 0.06, "Mg": 0.0, "W": 0.52}, "threshold_shift_V": 0.757, "largest_force_left_eV_per_angstrom": 0.098, "dopants": {"Mg": {"effective_coordination_number": 4.83, "oxygen_bond_angstrom": 2.031, "share_of_its_oxygens_on_Si": 0.0, "share_of_its_oxygens_on_Hf": 0.9}, "W": {"effective_coordination_number": 4.11, "oxygen_bond_angstrom": 1.805, "share_of_its_oxygens_on_Si": 0.11, "share_of_its_oxygens_on_Hf": 0.56}}, "Si_O_Si_bridges": 47, "oxygens_on_one_Si": 2, "O_O_bonds": 0}, "HSE06_on_that_structure": {"vacuum_step_hafnia_less_silica_eV": -1.986, "slab_gap_eV": 4.742}, "structure_from_the_learned_potentials": {"cell_angstrom": [10.5, 10.5, 28.0], "elements": "O O O O Si O O Si O O O Si O O Si O O Si O O O O O O O O O O Si O Si O Si O O Si O Si O O O O Si O Si O O Si O O Si Si Si O O Si O O O O O Si Si O Si Si O Si Si Si O O O O O O O O O O O Hf Hf O Hf Hf O O O O O O O O O O O O O Hf O Hf O Hf O O O Hf O O O O Hf O O O O O Hf O Hf O Hf Hf Hf Hf Hf Hf Hf Hf O O O Hf Hf O O Hf O O O Hf O Hf O Mg Mg O O O O W O O W O", "tags": "101111010100111100110011010010011000100010010101010101110000000101001001112111112221212111222121222222121211122211112212112111112122122222221112111111111111", "positions_angstrom": [[1.112, 2.027, 9.736], [8.316, 8.392, 5.412], [5.189, 4.095, 11.379], [9.91, 1.691, 17.004], [1.532, 2.206, 11.289], [8.933, 4.796, 12.187], [6.318, 6.711, 5.233], [4.101, 3.477, 10.345], [1.421, 1.264, 5.487], [6.442, 0.801, 10.456], [6.534, 1.057, 5.912], [5.37, 5.598, 5.925], [2.45, 8.544, 11.421], [4.076, 4.774, 9.346], [8.8, 9.019, 11.468], [0.297, 2.924, 12.038], [9.181, 1.003, 5.553], [1.27, 0.757, 8.784], [7.88, 10.094, 12.245], [8.323, 2.17, 11.717], [0.269, 9.429, 5.688], [5.67, 9.144, 5.72], [8.641, 7.552, 12.165], [3.433, 7.444, 9.135], [2.613, 5.385, 7.528], [6.917, 6.0, 10.992], [7.86, 4.992, 8.089], [8.038, 2.604, 7.27], [5.509, 5.667, 11.666], [3.978, 0.631, 5.688], [2.709, 4.539, 6.144], [9.286, 6.216, 9.99], [3.777, 8.176, 10.559], [3.137, 3.019, 6.441], [5.168, 0.045, 7.985], [8.206, 8.943, 8.312], [1.321, 9.895, 9.604], [0.126, 0.5, 6.07], [1.202, 4.577, 5.551], [2.591, 0.856, 7.857], [2.782, 3.23, 11.275], [9.595, 8.329, 7.733], [6.825, 8.054, 5.994], [4.568, 6.97, 11.352], [2.78, 1.459, 6.356], [4.393, 2.0, 9.683], [8.992, 4.563, 5.75], [8.472, 6.145, 11.396], [10.44, 6.802, 5.759], [6.313, 1.511, 13.177], [10.389, 5.257, 6.232], [1.366, 9.735, 11.226], [3.793, 6.082, 8.368], [10.348, 9.422, 11.638], [9.365, 3.644, 9.871], [7.181, 1.039, 11.903], [3.939, 5.173, 5.256], [8.042, 10.459, 7.746], [7.034, 8.044, 7.623], [0.086, 0.824, 7.683], [4.993, 6.322, 7.325], [9.786, 8.22, 6.118], [7.77, 4.099, 6.74], [8.271, 8.948, 9.92], [9.235, 4.966, 8.959], [5.105, 0.496, 9.573], [6.305, 4.276, 6.081], [5.329, 0.082, 6.362], [9.341, 3.375, 11.478], [7.97, 1.132, 6.635], [10.423, 5.112, 7.867], [4.48, 9.634, 10.281], [3.405, 6.25, 14.862], [7.648, 3.451, 15.405], [5.721, 7.057, 22.713], [7.123, 6.94, 18.666], [6.173, 6.907, 15.451], [7.184, 10.421, 18.85], [1.911, 10.305, 18.358], [4.642, 0.152, 19.041], [8.483, 1.805, 20.95], [1.763, 8.802, 22.339], [4.35, 0.054, 21.24], [4.572, 3.623, 19.087], [9.597, 3.555, 21.24], [5.989, 5.376, 18.751], [5.761, 5.3, 20.757], [7.206, 3.749, 18.506], [7.42, 1.674, 17.154], [4.621, 7.063, 19.16], [8.162, 7.051, 22.765], [2.911, 0.053, 22.764], [3.234, 5.304, 20.951], [4.918, 1.969, 17.165], [0.47, 7.055, 22.711], [1.357, 8.308, 13.821], [5.721, 3.553, 22.715], [0.513, 8.801, 20.754], [2.911, 3.553, 22.767], [1.762, 5.303, 22.339], [8.162, 0.052, 22.763], [7.015, 8.802, 22.34], [2.363, 2.09, 17.447], [1.763, 1.801, 22.339], [4.67, 8.901, 17.067], [0.511, 5.304, 20.753], [9.885, 0.039, 19.073], [0.705, 8.684, 18.587], [1.743, 7.035, 18.968], [3.234, 1.804, 20.951], [8.485, 8.802, 20.95], [8.482, 5.304, 20.949], [5.95, 9.109, 15.413], [2.144, 4.855, 17.61], [4.297, 8.58, 14.263], [10.218, 3.465, 19.001], [8.162, 3.554, 22.767], [5.761, 1.795, 20.757], [6.429, 1.794, 15.156], [0.511, 1.794, 20.755], [3.672, 3.629, 17.237], [7.271, 8.73, 16.99], [7.014, 1.801, 22.341], [5.971, 8.697, 18.648], [3.586, 0.324, 17.165], [0.47, 5.424, 18.621], [0.674, 1.584, 18.55], [8.67, 3.419, 17.067], [4.348, 3.554, 21.243], [6.144, 1.729, 18.723], [2.911, 7.053, 22.765], [5.762, 8.801, 20.757], [2.08, 7.799, 16.574], [9.6, 0.054, 21.238], [7.014, 5.303, 22.341], [3.234, 8.803, 20.95], [0.471, 3.555, 22.709], [4.349, 7.055, 21.24], [5.721, 0.054, 22.713], [0.47, 0.053, 22.711], [4.776, 5.468, 17.093], [8.54, 10.39, 17.237], [9.487, 5.318, 17.164], [9.599, 7.054, 21.238], [4.728, 3.748, 15.302], [3.216, 6.717, 17.763], [8.659, 7.196, 17.436], [9.776, 7.085, 19.134], [5.623, 5.559, 13.289], [1.827, 0.69, 11.851], [2.42, 10.242, 15.547], [2.585, 8.538, 14.981], [7.53, 0.033, 15.274], [9.864, 8.82, 17.084], [5.002, 5.596, 15.006], [4.966, 0.354, 15.463]]}, "structure_after_r2SCAN": {"cell_angstrom": [10.5, 10.5, 28.0], "elements": "O O O O Si O O Si O O O Si O O Si O O Si O O O O O O O O O O Si O Si O Si O O Si O Si O O O O Si O Si O O Si O O Si Si Si O O Si O O O O O Si Si O Si Si O Si Si Si O O O O O O O O O O O Hf Hf O Hf Hf O O O O O O O O O O O O O Hf O Hf O Hf O O O Hf O O O O Hf O O O O O Hf O Hf O Hf Hf Hf Hf Hf Hf Hf Hf O O O Hf Hf O O Hf O O O Hf O Hf O Mg Mg O O O O W O O W O", "tags": "101111010100111100110011010010011000100010010101010101110000000101001001112111112221212111222121222222121211122211112212112111112122122222221112111111111111", "positions_angstrom": [[1.118, 2.024, 9.74], [8.316, 8.392, 5.412], [5.174, 4.12, 11.396], [9.935, 1.785, 17.056], [1.524, 2.209, 11.295], [8.911, 4.797, 12.185], [6.318, 6.711, 5.233], [4.098, 3.486, 10.356], [1.421, 1.264, 5.487], [6.404, 0.795, 10.5], [6.534, 1.057, 5.912], [5.37, 5.598, 5.925], [2.433, 8.552, 11.428], [4.067, 4.78, 9.356], [8.78, 9.018, 11.466], [0.287, 2.934, 12.037], [9.181, 1.003, 5.553], [1.27, 0.757, 8.784], [7.87, 10.095, 12.253], [8.322, 2.16, 11.696], [0.269, 9.429, 5.688], [5.67, 9.144, 5.72], [8.633, 7.55, 12.168], [3.419, 7.438, 9.14], [2.613, 5.385, 7.528], [6.888, 6.016, 11.021], [7.86, 4.992, 8.089], [8.038, 2.604, 7.27], [5.476, 5.694, 11.692], [3.978, 0.631, 5.688], [2.709, 4.539, 6.144], [9.259, 6.217, 9.989], [3.752, 8.185, 10.555], [3.137, 3.019, 6.441], [5.168, 0.045, 7.985], [8.206, 8.943, 8.312], [1.316, 9.899, 9.607], [0.126, 0.5, 6.07], [1.202, 4.577, 5.551], [2.591, 0.856, 7.857], [2.788, 3.215, 11.293], [9.595, 8.329, 7.733], [6.825, 8.054, 5.994], [4.548, 7.0, 11.372], [2.78, 1.459, 6.356], [4.396, 2.015, 9.679], [8.992, 4.563, 5.75], [8.45, 6.146, 11.394], [10.44, 6.802, 5.759], [6.344, 1.541, 13.217], [10.389, 5.257, 6.232], [1.348, 9.738, 11.228], [3.793, 6.082, 8.368], [10.33, 9.415, 11.625], [9.371, 3.647, 9.872], [7.175, 1.044, 11.926], [3.939, 5.173, 5.256], [8.042, 10.459, 7.746], [7.034, 8.044, 7.623], [0.086, 0.824, 7.683], [4.993, 6.322, 7.325], [9.786, 8.22, 6.118], [7.77, 4.099, 6.74], [8.25, 8.949, 9.922], [9.235, 4.966, 8.959], [5.091, 0.501, 9.574], [6.305, 4.276, 6.081], [5.329, 0.082, 6.362], [9.328, 3.378, 11.474], [7.97, 1.132, 6.635], [10.423, 5.112, 7.867], [4.443, 9.645, 10.265], [3.392, 6.346, 14.927], [7.656, 3.538, 15.458], [5.762, 7.148, 22.777], [7.141, 7.016, 18.7], [6.161, 6.995, 15.483], [7.2, 10.507, 18.902], [1.922, 10.394, 18.428], [4.664, 0.249, 19.108], [8.525, 1.896, 21.014], [1.805, 8.893, 22.403], [4.391, 0.145, 21.304], [4.584, 3.728, 19.151], [9.638, 3.647, 21.304], [6.003, 5.462, 18.809], [5.803, 5.391, 20.821], [7.218, 3.843, 18.56], [7.44, 1.763, 17.21], [4.645, 7.151, 19.224], [8.204, 7.143, 22.829], [2.952, 0.144, 22.827], [3.276, 5.395, 21.015], [4.93, 2.069, 17.241], [0.511, 7.146, 22.775], [1.339, 8.417, 13.907], [5.762, 3.644, 22.778], [0.554, 8.893, 20.818], [2.953, 3.644, 22.831], [1.804, 5.394, 22.403], [8.204, 0.144, 22.827], [7.057, 8.893, 22.404], [2.379, 2.184, 17.539], [1.805, 1.892, 22.403], [4.678, 9.0, 17.14], [0.553, 5.395, 20.817], [9.902, 0.132, 19.132], [0.73, 8.767, 18.641], [1.762, 7.124, 19.06], [3.275, 1.896, 21.014], [8.527, 8.894, 21.014], [8.524, 5.395, 21.013], [5.941, 9.202, 15.468], [2.162, 4.947, 17.697], [4.277, 8.695, 14.334], [10.226, 3.55, 19.072], [8.203, 3.646, 22.83], [5.803, 1.886, 20.821], [6.449, 1.874, 15.198], [0.552, 1.885, 20.819], [3.682, 3.719, 17.302], [7.277, 8.822, 17.039], [7.055, 1.892, 22.405], [5.991, 8.779, 18.701], [3.599, 0.424, 17.242], [0.482, 5.509, 18.684], [0.682, 1.671, 18.607], [8.685, 3.504, 17.111], [4.39, 3.646, 21.307], [6.166, 1.827, 18.781], [2.953, 7.144, 22.828], [5.803, 8.892, 20.82], [2.085, 7.893, 16.666], [9.641, 0.145, 21.302], [7.056, 5.394, 22.405], [3.275, 8.894, 21.014], [0.512, 3.646, 22.773], [4.39, 7.146, 21.304], [5.763, 0.145, 22.776], [0.511, 0.145, 22.775], [4.793, 5.559, 17.146], [8.551, 10.472, 17.286], [9.504, 5.393, 17.226], [9.641, 7.145, 21.302], [4.725, 3.838, 15.364], [3.224, 6.8, 17.846], [8.684, 7.28, 17.477], [9.793, 7.177, 19.185], [5.568, 5.618, 13.32], [1.797, 0.692, 11.863], [2.413, 10.336, 15.634], [2.574, 8.633, 15.063], [7.536, 0.124, 15.324], [9.876, 8.91, 17.145], [4.987, 5.684, 15.052], [4.983, 0.456, 15.54]]}, "run_times": ["melt and quench of 2 cells with the learned potential PET-MAD, 64 runs (156 atoms): 2,168 to 6,032 s each on 4 vCPUs (AMD EPYC, Intel Xeon).", "r²SCAN relaxation, 128 runs (156 atoms): 76 to 901 s each on 16 vCPUs (AMD EPYC, Intel Xeon).", "HSE06 single point, 4 runs (156 atoms): 387 to 695 s each on 16 vCPUs (AMD EPYC)."]}